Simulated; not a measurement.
{"formula": "BaPdAuGa2", "space_group": "P4/nmm", "property": "Mössbauer parameters", "of": {"nucleus": "197Au"}, "method": {"name": "r²SCAN", "program": "dft", "known_error": "Those of linear gold(I) were 11 to 38% too small, and those of square-planar gold(III) up to 1.9 mm/s off, most of all where the measured one is near zero."}, "notes": ["Spin–orbit coupling is left out, which can move the gradients at and beside Au. In our tests it moved some heavy elements' by next to nothing, and Bi's in Bi₂Se₃ by over half.", "The line was fitted to shifts from −1.47 to +2.45 mm/s, so one outside that range may be further off."], "structure": {"origin_choice": 2, "cell": {"a": 4.577, "c": 10.516}, "sites": [["Ba", "2c", 0.25, 0.25, 0.2445], ["Pd", "2a", 0.75, 0.25, 0], ["Au", "2c", 0.25, 0.25, 0.6317], ["Ga", "2b", 0.75, 0.25, 0.5], ["Ga", "2c", 0.25, 0.25, 0.8925]], "relaxed_in": "r²SCAN", "starting_structure": "a calculated one from the Open Quantum Materials Database"}, "values": {"sites": {"Au": {"isomer_shift_mm_per_s": null, "quadrupole_splitting_mm_per_s": -0.44, "Vzz_1e21_V_per_m2": -4.19, "asymmetry": 0, "Vzz_axis": "along c (towards a neighbouring Ga)"}}}, "ground_state": {"method": "r²SCAN", "program": "dft", "energy_above_hull_meV_per_atom": 23, "magnetic_order": "none"}, "notes_on_the_results": {"notes": ["The parameters are for atoms at rest. Velocities are for the γ ray of 77.3 keV. The splitting has the sign of eQVzz, for the ground level's tabulated quadrupole moment Q of +547 mb (Stone, IAEA, INDC(NDS)-0833, 2021).", "At Au the isomer shift comes out as +4.69 mm/s.", "By Löwdin's projections in the DFT code, Au's d orbitals hold 9.57 electrons, and dxy + dx²−y² − (dxz + dyz)/2 − dz² is −0.02, with z along the axis of Vzz. These counts move charge from anions to cations, so they compare only between sites with like neighbours, and to about 0.03 electron. A positive imbalance makes Vzz more positive, but uneven p orbitals, which aren't counted, often outweigh it.", "The isomer shift is against a source in Pt, from the density at the nucleus by a straight line that is fitted to the measured shifts of 12 sites. It misses those by nearly a fifth of their range, so the shift isn't given as a value."]}, "run_times": {"this_property": ["r²SCAN single point with electric field gradients (10 atoms, 1,800 k-points): 2.2 min on 4 vCPUs (Intel Xeon).", "r²SCAN single point with electric field gradients on a coarser k-mesh as a check (10 atoms, 800 k-points): 68 s on 4 vCPUs (Intel Xeon).", "r²SCAN single point (10 atoms, 384 k-points): 30 s on 4 vCPUs (AMD EPYC).", "Together these used 15 vCPU-minutes."]}}